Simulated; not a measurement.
{"formula": "Cs2KFeOF5", "space_group": "I4mm", "property": "refractive index and optical absorption", "method": {"name": "r²SCAN+U by independent particles, moved to HSE06's gap, without excitons, local fields, phonons or spin–orbit coupling", "program": "dft", "known_error": "We have no test on magnets, and in our tests on 54 other crystals with direct gaps over 1.2 eV, it missed the refractive index measured below the gap by 3% on average."}, "notes": ["In a magnet one shift for all transitions is crude, and those within an ion's own shell, which colour many such crystals, are missing.", "The onsets share the error of HSE06's gap. In our tests on 44 magnetic insulators of 3d metals, HSE06 missed the measured gap, mostly an edge of absorption, by 0.7 eV on average, and was usually too wide.", "The remaining notes are on the crystal's structure and ground state.", "In our tests on five chlorides and bromides, the gap in r²SCAN with a U was up to 1.5 eV too narrow. We have tested no fluoride, whose gap may be several eV too narrow.", "r²SCAN+U can choose the wrong magnetic order, or give one to a crystal that really has none."], "caution": "Some of these results are doubtful; see the notes after them.", "values": {"refractive_index_at_long_wavelengths": 1.61, "electronic_permittivity": 2.6, "refractive_index_at_589_nm": 1.64, "refractive_index_at_589_nm_by_polarisation": {"across c": 1.57, "along c": 1.77}, "birefringence_at_long_wavelengths": 0.174, "birefringence_at_589_nm": 0.2, "abbe_number": 33, "onset_of_direct_absorption_at_1_per_μm_eV": 3.75, "onset_above_band_gap_eV": 0.09, "onset_of_direct_absorption_at_10_per_μm_eV": 5.07, "direct_absorption_at_589_nm_per_μm": 0, "efficiency_of_an_ideal_solar_cell_0.5_μm_thick_by_direct_absorption_percent": 0.3}, "structure": {"cell": {"a": 6.405, "c": 8.825}, "sites": [["Cs", "4b", 0, 0.5, 0], ["K", "2a", 0, 0, 0.25], ["Fe", "2a", 0, 0, 0.74], ["O", "2a", 0, 0, 0.5513], ["F", "2a", 0, 0, 0.9567], ["F", "8c", 0.2151, 0.2151, 0.7534]], "relaxed_in": "r²SCAN+U (U = 2.5 eV on Fe)", "starting_structure": "a calculated one from the Open Quantum Materials Database"}, "ground_state": {"method": "r²SCAN+U", "program": "dft", "energy_above_hull_meV_per_atom": 82, "magnetic_order": "antiferromagnetic", "kind_of_order_is_decided_in_this_method": false}, "notes_on_the_results": {"notes": ["Every transition is moved up by 1.61 eV, which makes the least direct gap 3.67 eV, as in HSE06. That is also its band gap, to within 0.02 eV.", "The transition across r²SCAN+U's least direct gap is forbidden or nearly so: its Kane energy 2|p|²/m is under 0.01 eV. The first transition at that point whose mean Kane energy is 1 eV or more lies 1.66 eV higher.", "Some polarisation reaches 1 per μm at 3.73 eV, and at 4.11 eV all of them do, a spread of 0.37 eV. By axis, it is first reached at 3.74 eV across c and 4.11 eV along c. In between, the strongest absorption falls back to 0.87 per μm, at 3.91 eV.", "Up to 11 eV, the mean ε₂, smoothed by 0.1 eV, has 5 peaks, of which the lowest in energy and the most prominent are 3.5 at 5.4 eV, 2.1 at 6.9 eV, 1.0 at 7.8 eV and 2.0 at 8.9 eV.", "The order of its spins splits polarisations that the given structure makes alike, so the spread of the onsets is unsure, and the birefringence may owe something to that order.", "The remaining notes are on the crystal's structure and ground state.", "The magnetic order is undecided, since the lowest states are too close to rank with confidence.", "The gap depends on the order: in r²SCAN+U and on the same k-points, another state, with a net moment of 4.0 μB per formula unit, has a gap that is 0.15 eV narrower."]}, "run_times": {"this_property": ["HSE06 single point with band energies (20 atoms, 32 k-points, bands at 1 k-point, spin-polarised): 30 s on 16 vCPUs (AMD EPYC).", "r²SCAN+U single point with independent-particle optics (20 atoms, 96 k-points, 24-point k-mesh for the optics, 166 bands, k·p interpolation between the k-points, spin-polarised): 92 s on 16 vCPUs (Intel Xeon).", "r²SCAN+U single point with independent-particle optics (20 atoms, 96 k-points, 1 k-point for the optics, 41 empty bands, spin-polarised): 51 s on 16 vCPUs (Intel Xeon).", "Together these used 46 vCPU-minutes."]}}